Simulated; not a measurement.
{"formula": "SbAs", "space_group": "C2/m", "property": "band gap", "method": {"name": "HSE06, without phonons or spin–orbit coupling, but for the values that name the coupling", "program": "dft", "known_error": "In our tests HSE06 closed several narrow gaps, of up to 0.3 eV, and an optical one of 0.75 eV. A zero can also be false where the real crystal has a lower symmetry."}, "caution": "The crystal's structure or ground state is in some doubt; see the notes after the results.", "structure": {"cell": {"a": 11.753, "b": 3.977, "c": 4.683, "beta": 91.81}, "sites": [["Sb", "4i", 0.1198, 0, 0.0861], ["As", "4i", 0.3969, 0, 0.5321]], "relaxed_in": "r²SCAN+rVV10", "starting_structure": "a calculated one from the Alexandria database"}, "values": {"band_gap_eV": 0.0, "band_gap_with_spin_orbit_eV": 0.0}, "measured": ["Measured on SbAs (R3m): band gap 0 eV (metallic, no gap)."], "ground_state": {"method": "r²SCAN+rVV10", "program": "dft", "energy_above_hull_meV_per_atom": 28, "band_gap_eV": 0.0, "band_gap_with_spin_orbit_eV": 0.0, "magnetic_order": "none"}, "notes_on_the_results": {"notes": ["The valence and conduction bands overlap, by at least 0.17 eV.", "When HSE06 is made self-consistent with spin–orbit coupling, any gap is still under 0.05 eV.", "The remaining notes are on the crystal's structure and ground state.", "The crystal lies 28 meV per atom above another structure of this formula, one from the Materials Project in space group R3m."]}, "run_times": {"this_property": ["HSE06 single point with band energies (4 atoms, 144 k-points, bands at 10 k-points): 15 s on 16 vCPUs (Intel Xeon).", "HSE06+SOC single point with band energies (4 atoms, 144 k-points, bands at 3 k-points): 74 s on 16 vCPUs (AMD EPYC).", "Together these used 24 vCPU-minutes."]}}